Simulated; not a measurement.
{"formula": "Na3NpSn2Se6", "space_group": "C2/m", "property": "Mössbauer parameters", "of": {"nucleus": "119Sn"}, "method": {"name": "r²SCAN+rVV10", "program": "dft", "known_error": "In our tests its isomer shifts missed 27 measured ones by 0.12 mm/s on average, and its splittings were typically a quarter off, and too large for tin(II)."}, "notes": ["The parameters are for atoms at rest. Velocities are for the γ ray of 23.87 keV. The splitting has the sign of eQVzz, for the excited level's tabulated quadrupole moment Q of −132 mb (Stone, IAEA, INDC(NDS)-0833, 2021).", "The hyperfine field rests on the calculated magnetic order, leaves out its orbital and dipolar parts, and isn't given as a value. At Sb in Pd₂MnSb it was 15% too large (Phys. Rev. C 13, OSTI 7362589).", "The isomer shift is against CaSnO₃ or SnO₂, from the density at the nucleus by a straight line that is fitted to the measured shifts of 27 sites. How well it ranks similar crystals hasn't been tested.", "Spin–orbit coupling is left out, which can move the gradients at and beside Np and Sn. In our tests it moved some heavy elements' by next to nothing, and Bi's in Bi₂Se₃ by over half.", "The gradients are those of the magnetic state, whose order, uneven filling of the orbitals or slight distortion can give a site a gradient or an asymmetry that the structure's symmetry forbids.", "The remaining notes are on the crystal's structure and ground state.", "A partly filled 5f shell has several states in r²SCAN, and a calculation can end in one that is up to 0.1 eV per atom above the lowest, with another gap and another ranking of the magnetic orders.", "The ground state's moments on neptunium are the spins alone, without the orbital moments that spin–orbit coupling brings. The real moments on neptunium, and their order, may be quite different, or they may vanish.", "r²SCAN+rVV10 can give a metal moments that are too large, or that the real one lacks, and can choose the wrong order."], "structure": {"cell": {"a": 7.248, "b": 12.543, "c": 7.198, "beta": 109.61}, "sites": [["Na", "2a", 0, 0, 0], ["Na", "4g", 0, 0.3278, 0], ["Np", "2d", 0, 0.5, 0.5], ["Sn", "4h", 0, 0.1654, 0.5], ["Se", "4i", 0.2548, 0, 0.733], ["Se", "8j", 0.2392, 0.3382, 0.733]], "relaxed_in": "r²SCAN+rVV10", "starting_structure": "a calculated one from the Alexandria database"}, "values": {"sites": {"Sn": {"isomer_shift_mm_per_s": 3.36, "quadrupole_splitting_mm_per_s": 0.02, "Vzz_1e21_V_per_m2": -0.28, "asymmetry": 0.64, "Vzz_axis": "at 49° to its shortest bond (to Se)", "contact_hyperfine_field_T": null}}}, "ground_state": {"method": "r²SCAN+rVV10", "program": "dft", "energy_above_hull_meV_per_atom": 22, "magnetic_order": "antiferromagnetic"}, "notes_on_the_results": {"notes": ["At Sn the calculation gives a contact hyperfine field of size 6.6 T.", "By Löwdin's projections, Sn's valence shell holds 1.77 s and 1.76 p electrons, of which the p orbital along the axis of Vzz holds 0.60 electrons, and the two across it 0.58 each on average. These counts move charge from anions to cations, so they compare only between sites with like neighbours, and to about 0.03 electron. In our tests an imbalance of under 0.2 electron followed the gradient poorly. In a few test crystals an s electron was worth about +3.6 mm/s of shift, and a p electron −0.4.", "The remaining notes are on the crystal's structure and ground state.", "The ground state's Fermi level lies about 0.4 eV below a gap of about 0.3 eV, with 2 holes between them for every 24 atoms. r²SCAN puts the filled 5f levels of neptunium too high and the empty ones too low, which can close a gap."]}, "run_times": {"this_property": ["r²SCAN+rVV10 single point with electric field gradients, 2 runs (24 atoms, spin-polarised): 4.0 min (144 k-points) and 11 min (315 k-points) on 16 vCPUs (Intel Xeon).", "r²SCAN+rVV10 single point (24 atoms, 144 k-points, spin-polarised): 3.9 min on 16 vCPUs (Intel Xeon).", "Together these used 5.1 vCPU-hours."]}}